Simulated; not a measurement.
{"formula": "Nb2Mn3Pd", "space_group": "Ama2", "property": "relaxed structure and formation energy", "method": {"name": "r²SCAN", "program": "dft", "known_error": "On magnetic metals in our tests, it missed measured formation enthalpies by 0.08 eV per atom and volumes by 2% on average. Its competing phases and elements may have used any of our builds. Put on one zero, their energies agreed within 0.13 meV per atom in nine of ten, but about one magnetic run in fifty ended in another state."}, "notes": ["A learned potential took the relaxation's first steps, and DFT finished it. No distortion of lower symmetry was looked for, except any that an order of spins or orbitals brings, so the crystal may be unstable against one.", "The hull is built from a list of measured and predicted phases of these elements, in the same method. Most of those were relaxed by a learned potential and then loosely by DFT, which in a few left the potential's cell as it was.", "In our tests the cohesive energies of 22 transition metals missed by 0.4 eV per atom on average, and a compound carries its elements' errors in proportion.", "The states at the Fermi level are averaged over about 0.1 eV.", "A label such as Mn1 counts that element's sites, in the structure's order.", "The formation energy is relative to bcc Nb, antiferromagnetic δ-Mn (lower in r²SCAN than its usual form) and fcc Pd (ferromagnetic in r²SCAN, unlike the real metal; the moments lower that metal by about 10 meV per Pd atom).", "Our list of phases has no other structure of this formula, so none was compared.", "r²SCAN can give a metal moments that are too large, or that the real one lacks, and can choose the wrong order.", "r²SCAN's large moments on Mn made several metals' volumes over 5% too large in our tests."], "caution": "Some of these results are doubtful; see the notes after them.", "values": {"formation_energy_eV_per_atom": -0.101, "energy_above_hull_meV_per_atom": 99, "cohesive_energy_eV_per_atom": 4.54, "band_gap_eV": 0.0, "states_at_fermi_level_per_eV_per_atom": 1.0, "unenhanced_sommerfeld_coefficient_mJ_per_K2_per_mol_of_atoms": 2.35, "density_g_per_cm3": 8.27, "volume_Å3_per_atom": 15.29, "magnetic_order": "antiferromagnetic", "kind_of_order_is_decided_in_this_method": true, "net_moment_μB_per_formula_unit": 0.0, "dimensions_of_bonding": 3, "is_polar": true, "nearest_neighbours_Å": {"Mn–Mn": 2.39, "Mn–Pd": 2.53, "Nb–Mn": 2.89}, "neighbours": {"Nb": "9 Mn at 2.89 to 3.04 Å, 3 Pd (1 at 2.89, 1 at 2.98 and 1 at 3.06 Å) and 4 Nb (1 at 3.04, 2 at 3.09 and 1 at 3.19 Å)", "Mn1": "4 Mn (1 at 2.39, 2 at 2.55 and 1 at 2.72 Å), 2 Pd at 2.56 Å and 6 Nb (2 at 2.93, 2 at 2.94 and 2 at 2.95 Å) [icosahedron]", "Mn2": "4 Mn at 2.39 to 2.72 Å, 2 Pd at 2.59 Å and 6 Nb (2 at 2.90, 2 at 2.91 and 2 at 3.03 Å) [icosahedron]", "Mn3": "4 Mn (1 at 2.40, 2 at 2.55 and 1 at 2.63 Å), 2 Pd at 2.53 Å and 6 Nb (2 at 2.89, 2 at 3.02 and 2 at 3.04 Å) [icosahedron]", "Pd": "6 Mn (2 at 2.53, 2 at 2.56 and 2 at 2.59 Å) and 6 Nb (2 at 2.89, 2 at 2.98 and 2 at 3.06 Å) [icosahedron]"}, "lowest_mixture_of_other_formulas": [{"formula": "NbMn2", "space_group": "Ama2", "share_of_atoms": 0.5, "formation_energy_eV_per_atom": -0.037}, {"formula": "MnPd", "space_group": "P4/mmm", "share_of_atoms": 0.333, "formation_energy_eV_per_atom": -0.544, "structure_is_from": "the Materials Project"}, {"formula": "Nb", "share_of_atoms": 0.167}], "energy_above_that_mixture_meV_per_atom": 99}, "structure": {"cell": {"a": 8.233, "b": 8.86, "c": 5.03}, "sites": [["Nb", "8c", 0.0655, 0.1694, 0], ["Mn", "4b", 0.25, 0.1719, 0.4991], ["Mn", "4b", 0.25, 0.4147, 0.2933], ["Mn", "4b", 0.25, 0.4146, 0.7696], ["Pd", "4a", 0, 0, 0.52]], "relaxed_in": "r²SCAN", "before_relaxation": {"source": "a calculated one from the Alexandria database", "space_group": "P6_3/mmc", "cell": {"a": 4.816, "c": 8.34}, "sites": [["Nb", "4f", "1/3", "2/3", 0.0721], ["Mn", "6h", 0.8226, 0.6452, 0.25], ["Pd", "2a", 0, 0, 0]]}}, "notes_on_the_results": {"notes": ["The crystal's relaxation began in space group P6_3/mmc with 12 atoms in the primitive cell, and didn't keep that symmetry.", "Against the structure on which the magnetic orders were first compared, the lowest one's relaxation strains the crystal by up to 2.2% and shifts atoms by up to 0.12 Å."]}, "run_times": {"relaxation_and_ground_state": ["The learned potential PET-OMat, first guess at the structure, which DFT may not use (12 atoms): 8 s on 4 vCPUs (Intel Xeon).", "r²SCAN single point, 2 runs (12 atoms, spin-polarised): 30 s (75 k-points) and 54 s (320 k-points, light settings) on 4 vCPUs (Intel Xeon).", "r²SCAN relaxation, 9 runs (spin-polarised): from 12 s (12 atoms, 245 k-points, 2 steps) to 97 s (24 atoms, 108 k-points, 8 steps) on 16 vCPUs, summing to 5.1 min.", "r²SCAN single point, 3 runs (12 atoms, spin-polarised, light settings): from 21 s to 29 s (both of those: 320 k-points) on 4 vCPUs (Intel Xeon), summing to 76 s.", "r²SCAN single point, 21 runs (spin-polarised): from 11 s (24 atoms, 160 k-points, light settings) to 1.8 min (24 atoms, 300 k-points) on 16 vCPUs, summing to 10 min.", "r²SCAN single point with band energies (24 atoms, 300 k-points, bands at 137 k-points, spin-polarised): 85 s on 16 vCPUs (AMD EPYC).", "Together these used 4.7 vCPU-hours."]}}